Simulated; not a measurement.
{"material": "amorphous Ge₂₄As₁₂Te₆₄", "nominal_atomic_percent": {"As": 12.0, "Ge": 24.0, "Te": 64.0}, "how_its_cells_were_made": "A learned potential (a NEP) cooled 6 melts of about 100 atoms (starting temperature 1200 K) at 0.7 K/ps, under 0.3 GPa, and another, PET-MAD, annealed them. VASP, in r²SCAN+rVV10 without spin, then relaxed each glass's atoms and volume at 0 K. The melts were cooled under a load, which was chosen to bring six trial glasses near their measured densities. So fast a quench leaves more disorder than a real glass has, and the composition may really crystallise or unmix.", "cells": 6, "density": {"method": "The volume that VASP's r²SCAN+rVV10 gave after the learned potential's quench.", "known_error": "It was about 4% under the measured density in 32 chalcogenide glasses and films.", "g_per_cm3": 5.36}, "thermal_conductivity": {"method": "Calculated by the harmonic theory of Allen and Feldman, in r²SCAN+rVV10 without spin, by our plane-wave PAW DFT code. That relaxed each cell's atoms again at its volume, to 0.003 eV/Å, and found its force constants by perturbation theory, at 300 eV and Γ. They were interpolated to 4×4×4 wavevectors, with the long-ranged forces of the Born charges. Those forces are left out in cells 1, 3, 4 and 5, where the filled and empty levels at that k-point, which may be a defect's, lie within 0.5 eV, and the levels there are smeared by 0.05 eV. A mode's diffusivity sums its couplings to the others by the heat flux, and we gave that sum's delta function a Gaussian's standard deviation of 0.28 to 0.29 meV, which is four spacings of the lower half of the modes. The modes have Bose–Einstein statistics, and the structure is frozen at every temperature. Anharmonicity, the long free paths of sound waves, any electrons' heat and a film's interfaces are left out.", "known_error": "It usually reads low, and it failed its check on changes. For about 35 chalcogenide glasses and films at room temperature, it gave a median of about 0.75 of the measured value, and 0.6 to 1.15 for eight in ten. Most bulk selenides read about 0.7, as did Ge₂Sb₂Te₅, the best-measured film, while one laboratory's films and two Te-rich glasses mostly read high. It followed the changes among bulk Ge–Ga–Se glasses, but among like tellurides it did worse than assuming none. Other temperatures are unchecked, and many such glasses soften or crystallise below 600 K.", "numerical_tests": "In tests on about ten chalcogenide cells, another k-point moved the value at 300 K by up to 4%, and the recommended 500 eV by about 1% at most. Leaving out the Born charges' forces lowered it by 2 to 6%. VASP's force constants, with our own sum, gave 7% more in one cell. Twice the atoms moved GeSe₂'s by −1 ± 3%.", "at_300_k_w_per_m_k": 0.134, "its_standard_error_over_the_cells": 0.002, "by_cell_at_300_k_w_per_m_k": {"1": 0.134, "2": 0.134, "3": 0.129, "4": 0.129, "5": 0.14, "6": 0.137}, "thermal_diffusivity_at_300_k_mm2_per_s": 0.111, "by_temperature_w_per_m_k": {"100 K": 0.126, "150 K": 0.131, "200 K": 0.132, "250 K": 0.133, "300 K": 0.134, "400 K": 0.134, "500 K": 0.134, "600 K": 0.135}}, "minimum_thermal_conductivity": {"method": "Cahill and Pohl's formula, for comparison, with the speeds of sound from Voigt's averages of VASP's r²SCAN+rVV10 elastic constants. For those a learned potential proposed how the ions follow a strain.", "known_error": "It reads high. For about 35 chalcogenides, the value at 300 K was a median 1.3 times the measured one, and 1.1 to 2.1 for eight in ten. Such cells' Young's moduli average about 14% under the measured ones, so the speeds are probably a little low.", "longitudinal_and_transverse_speeds_km_per_s": [2.27, 1.21], "at_300_k_w_per_m_k": 0.25, "at_high_temperature_w_per_m_k": 0.25}, "thermodynamics": {"method": "Our harmonic sums over the same r²SCAN+rVV10 modes of our DFT code, at constant volume.", "known_error": "They weren't checked against measurements. They leave out anharmonicity, expansion, the glass transition and the configurational entropy.", "heat_capacity_j_per_g_k": {"100 K": 0.181, "150 K": 0.205, "200 K": 0.215, "250 K": 0.22, "300 K": 0.224, "400 K": 0.227, "500 K": 0.228, "600 K": 0.229}, "vibrational_entropy_at_300_k_j_per_k_and_mole_of_atoms": 46.7, "zero_point_energy_mev_per_atom": 20.7}, "vibrations": {"method": "Our sums over the same harmonic r²SCAN+rVV10 modes and Allen–Feldman diffusivities of our DFT code, with the cells pooled. A participation ratio is 1 where all atoms share a mode's energy equally.", "known_error": "They weren't checked against measurements. In four cells of various glasses, VASP's wavenumbers agreed within about 5 cm⁻¹ (root mean square). So small a cell describes the lowest band poorly, and overstates a localised mode's participation ratio.", "columns": ["per cent of the modes", "their mean diffusivity in mm²/s", "per cent of the conductivity at 300 K", "their mean participation ratio at Γ", "per cent of the infrared intensity at Γ, by the Born charges of cells 2 and 6"], "by_wavenumber_per_cm": {"0 to 20": [3.0, 0.486, 13.3, 0.38, 0.9], "20 to 40": [11.4, 0.264, 27.7, 0.45, 3.9], "40 to 60": [15.2, 0.187, 26.3, 0.45, 8.6], "60 to 80": [15.7, 0.13, 18.7, 0.44, 9.6], "80 to 100": [10.1, 0.079, 7.3, 0.34, 10.2], "100 to 120": [4.8, 0.027, 1.2, 0.15, 6.1], "120 to 140": [6.2, 0.023, 1.3, 0.14, 11.7], "140 to 160": [4.5, 0.017, 0.7, 0.1, 8.4], "160 to 180": [5.6, 0.014, 0.7, 0.09, 8.7], "180 to 200": [7.1, 0.016, 1.0, 0.11, 12.0], "200 to 220": [8.1, 0.018, 1.2, 0.11, 11.4], "220 to 240": [5.9, 0.012, 0.6, 0.08, 6.7], "240 to 260": [2.2, 0.003, 0.1, 0.04, 1.5], "260 to 280": [0.3, 0.0, 0.0, 0.03, 0.2]}}, "run_times": ["r²SCAN+rVV10 relaxation, perturbation theory and Allen–Feldman sums in our DFT code, 4 runs (100 atoms): 2,256 to 4,670 s each on 16 vCPUs (AMD EPYC, Intel Xeon).", "r²SCAN+rVV10 relaxation, perturbation theory with a field and Allen–Feldman sums in our DFT code, 2 runs (100 atoms): 2,896 to 3,487 s each on 16 vCPUs (AMD EPYC)."]}